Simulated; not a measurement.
{"formula": "La2PdPt3Sb4", "space_group": "P-4m2", "property": "Mössbauer parameters", "of": {"nucleus": "121Sb"}, "method": {"name": "r²SCAN", "program": "dft", "known_error": "In our tests its isomer shifts missed 16 measured ones by 0.5 mm/s on average, and its quadrupole couplings missed 83 measured ones of various elements, three of them Sb's, by 10% in the median."}, "notes": ["The parameters are for atoms at rest. Velocities are for the γ ray of 37.13 keV. The coupling is eQVzz, for the ground level's tabulated quadrupole moment Q of −543 mb (Stone, IAEA, INDC(NDS)-0833, 2021). A site's number counts its element's sites in the structure's order.", "The isomer shift is against InSb, from the density at the nucleus by a straight line that is fitted to the measured shifts of 16 sites. In our tests that line put InSb itself at +0.47 mm/s, and not at zero. How well it ranks similar crystals hasn't been tested.", "Spin–orbit coupling is left out, which can move the gradients at and beside Pt and Sb. In our tests it moved some heavy elements' by next to nothing, and Bi's in Bi₂Se₃ by over half."], "structure": {"cell": {"a": 4.697, "c": 10.434}, "sites": [["La", "2g", 0, 0.5, 0.239], ["Pd", "1a", 0, 0, 0], ["Pt", "1b", 0.5, 0.5, 0], ["Pt", "2g", 0, 0.5, 0.6228], ["Sb", "1c", 0.5, 0.5, 0.5], ["Sb", "1d", 0, 0, 0.5], ["Sb", "2g", 0, 0.5, 0.873]], "relaxed_in": "r²SCAN", "starting_structure": "a calculated one from the Alexandria database"}, "values": {"sites": {"Sb1": {"isomer_shift_mm_per_s": -0.17, "quadrupole_coupling_mm_per_s": 5.63, "Vzz_1e21_V_per_m2": -12.8, "asymmetry": 0, "Vzz_axis": "along c"}, "Sb2": {"isomer_shift_mm_per_s": -0.23, "quadrupole_coupling_mm_per_s": 5.68, "Vzz_1e21_V_per_m2": -13.0, "asymmetry": 0, "Vzz_axis": "along c"}, "Sb3": {"isomer_shift_mm_per_s": 1.93, "quadrupole_coupling_mm_per_s": 1.73, "Vzz_1e21_V_per_m2": -3.95, "asymmetry": 0.17, "Vzz_axis": "at right angles to c"}}, "mean_isomer_shift_mm_per_s": 0.86}, "ground_state": {"method": "r²SCAN", "program": "dft", "energy_above_hull_meV_per_atom": 13, "magnetic_order": "none"}, "notes_on_the_results": {"notes": ["By Löwdin's projections, Sb1's valence shell holds 1.66 s and 3.39 p electrons, of which the p orbital along the axis of Vzz holds 1.24 electrons, and the two across it 1.07 each on average; Sb2's valence shell holds 1.66 s and 3.37 p electrons, of which the p orbital along the axis of Vzz holds 1.24 electrons, and the two across it 1.07 each on average; Sb3's valence shell holds 1.55 s and 3.57 p electrons, of which the p orbital along the axis of Vzz holds 1.22 electrons, and the two across it 1.18 each on average. These counts move charge from anions to cations, so they compare only between sites with like neighbours, and to about 0.03 electron. In our tests an imbalance of under 0.2 electron followed the gradient poorly. In a few test crystals an s electron was worth about −19 mm/s of shift, and a p electron +1."]}, "run_times": {"this_property": ["r²SCAN single point with electric field gradients (10 atoms, 1,690 k-points): 28 s on 16 vCPUs (AMD EPYC).", "r²SCAN single point with electric field gradients (10 atoms, 784 k-points): 66 s on 4 vCPUs (AMD EPYC).", "r²SCAN single point (10 atoms, 384 k-points): 44 s on 4 vCPUs (AMD EPYC).", "Together these used 15 vCPU-minutes."]}}